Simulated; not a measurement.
{"formula": "TlCaTiCl6", "space_group": "C2/c", "property": "relaxed structure and formation energy", "method": {"name": "r²SCAN+U+rVV10 (U = 1.4 eV on Ti)", "program": "our DFT code", "known_error": "On oxides and halides with a U in our tests, it missed measured formation enthalpies by 0.03 eV per atom and volumes by 2% on average. Its competing phases and elements may have used any of our builds. Put on one zero, their energies agreed within 0.13 meV per atom in nine of ten, but about one magnetic run in fifty ended in another state."}, "notes": ["A learned potential took the relaxation's first steps, and DFT finished it. No distortion of lower symmetry was looked for, except any that an order of spins or orbitals brings, so the crystal may be unstable against one.", "The values with spin–orbit coupling rest on a further run, with no atom moved and the spins started along c. All the others leave it out. In our tests on six compounds, our DFT code and VASP differed by 0.01 eV per atom on average in the coupling's effect on the formation energy.", "The hull is built from a list of measured and predicted phases of these elements, in the same method. Most of those were relaxed by a learned potential and then loosely by DFT, which in a few left the potential's cell as it was.", "The energies of the metals with a U, and of O₂, F₂ and Cl₂, each have a shift that is fitted to measured formation enthalpies.", "A label such as Cl1 counts that element's sites, in the structure's order.", "The formation energy is relative to hcp Tl, fcc Ca, Ti's fitted energy and Cl₂'s fitted energy.", "Our list of phases has no other structure of this formula, so none was compared.", "In our tests on five chlorides and bromides, the gap in r²SCAN with a U was up to 1.5 eV too narrow.", "r²SCAN+U+rVV10 can choose the wrong magnetic order, or give one to a crystal that really has none.", "A U can give moments to a compound with one d electron that really has none, as it does the metal SrVO₃, and VO₂, whose ions really pair.", "With a U, an order of the d orbitals can distort a crystal far more than it really does."], "caution": "Some of these results are doubtful; see the notes after them.", "structure": {"cell": {"a": 6.825, "b": 11.694, "c": 13.176, "beta": 90.46}, "sites": [["Tl", "4a", 0, 0, 0], ["Ca", "4e", 0, 0.3322, 0.25], ["Ti", "4e", 0, 0.6681, 0.25], ["Cl", "8f", 0.1285, 0.4849, 0.859], ["Cl", "8f", 0.1653, 0.1954, 0.8599], ["Cl", "8f", 0.209, 0.1774, 0.3589]], "relaxed_in": "r²SCAN+U+rVV10 (U = 1.4 eV on Ti)", "before_relaxation": {"source": "a calculated one from the Alexandria database", "space_group": "P-31c", "cell": {"a": 6.842, "c": 13.849}, "sites": [["Tl", "2b", 0, 0, 0], ["Ca", "2c", "1/3", "2/3", 0.25], ["Ti", "2d", "2/3", "1/3", 0.25], ["Cl", "12i", 0.0335, 0.3862, 0.6469]]}}, "values": {"formation_energy_eV_per_atom": -1.997, "energy_above_hull_meV_per_atom": 33, "band_gap_eV": 1.67, "gap_is_direct": false, "least_direct_gap_eV": 1.68, "density_g_per_cm3": 3.19, "volume_Å3_per_atom": 29.21, "magnetic_order": "ferromagnetic", "kind_of_order_is_decided_in_this_method": false, "net_moment_μB_per_formula_unit": 1.0, "formation_energy_with_spin_orbit_eV_per_atom": -1.976, "band_gap_with_spin_orbit_eV": 1.66, "dimensions_of_bonding": 3, "is_polar": false, "nearest_neighbours_Å": {"Ti–Cl": 2.43, "Ca–Cl": 2.71, "Tl–Cl": 3.14}, "neighbours": {"Tl": "6 Cl (4 at 3.14 and 2 at 3.15 Å) [TlCl₆ octahedron]", "Ca": "6 Cl (2 at 2.71, 2 at 2.72 and 2 at 2.73 Å) [CaCl₆ octahedron, angles 76 to 96°]", "Ti": "6 Cl (2 at 2.43, 2 at 2.45 and 2 at 2.46 Å) [TiCl₆ octahedron, angles 86 to 98°]", "Cl1": "1 Ti at 2.45 Å, 1 Ca at 2.72 Å and 1 Tl at 3.14 Å", "Cl2": "1 Ti at 2.43 Å, 1 Ca at 2.73 Å and 1 Tl at 3.15 Å", "Cl3": "1 Ti at 2.46 Å, 1 Ca at 2.71 Å and 1 Tl at 3.14 Å"}, "shortest_distances_of_other_pairs_Å": {"Ca–Ti": 3.92}, "lowest_mixture_of_other_formulas": [{"formula": "Tl3Ti2Cl9", "space_group": "Cmc2_1", "share_of_atoms": 0.518, "formation_energy_eV_per_atom": -1.616, "structure_is_by_analogy": true}, {"formula": "CaCl2", "space_group": "Pbca", "share_of_atoms": 0.333, "formation_energy_eV_per_atom": -2.734, "structure_is_by_analogy": true}, {"formula": "TiCl3", "space_group": "C2/m", "share_of_atoms": 0.148, "formation_energy_eV_per_atom": -1.898, "structure_is_from": "the Materials Project"}], "energy_above_that_mixture_meV_per_atom": 33}, "notes_on_the_results": {"notes": ["The lowest orders that were compared lie within 1 meV per magnetic atom of each other, so in this method the crystal would order only below about 10 K, if at all, unless other pairs of spins couple more strongly.", "The crystal's relaxation began in space group P-31c with 18 atoms in the primitive cell, and didn't keep that symmetry.", "Through its 6 Cl, Tl shares corners with 6 Ca and 6 Ti. Through its 6 Cl, Ca shares edges with 3 Ti, and corners with 6 Tl. Through its 6 Cl, Ti shares edges with 3 Ca, and corners with 6 Tl.", "The CaCl₂ in the mixture lies 10 meV per atom below a measured form, which is in space group Pnnm (COD 1011280).", "The magnetic order is undecided, since the lowest states are too close to rank with confidence.", "The gap depends on the order: in r²SCAN+U+rVV10 and on the same k-points, another state, with opposed spins and no net moment, has a gap that is 0.11 eV wider.", "Occupations of the d shells' natural orbitals, out of 1 for each spin, with U = 1.4 eV on Ti: Ti, majority 0.99, 0.26, 0.24, 0.10 × 2 and minority 0.23, 0.22, 0.09, 0.08, 0.07.", "The electrons with a U may settle in several states, and this is the lowest that a search found in this cell. The orbitals with a U have less symmetry than the starting structure, and the atoms were free to follow.", "The band gap is indirect, from the zone-boundary point k = (0.5, 0.5, 0) to the zone-boundary point k = (0, 1, 0). Both edges of the gap belong to the majority spin. The least direct gap within one spin lies at the zone-boundary point k = (0, 1, 0). Here k is in the reciprocal axes of the conventional cell."]}, "run_times": {"relaxation_and_ground_state": ["The learned potential PET-MAD, first guess at the structure, which DFT may not use (18 atoms): 13 s on 4 vCPUs (AMD EPYC).", "Our DFT code, r²SCAN+U+rVV10 single point (18 atoms, 32 k-points, spin-polarised): 58 s on 4 vCPUs (AMD EPYC).", "Our DFT code, r²SCAN+U+rVV10 search for the lowest filling of the orbitals, 3 runs (18 atoms, spin-polarised, light settings): from 51 s (9 k-points) to 19 min (12 k-points) on 4 vCPUs (Intel Xeon), summing to 35 min.", "Our DFT code, r²SCAN+U+rVV10 single point, 11 runs (18 atoms): from 18 s (18 k-points, light settings) to 2.3 min (32 k-points, spin-polarised) on 4 vCPUs (Intel Xeon), summing to 12 min.", "Our DFT code, r²SCAN+U+rVV10 single point, 11 runs (spin-polarised, light settings): from 9 s (18 atoms, 18 k-points) to 32 s (36 atoms, 12 k-points) on 16 vCPUs, summing to 3.0 min.", "Our DFT code, r²SCAN+U+rVV10 relaxation, 5 runs (18 atoms, spin-polarised): from 11 s (16 k-points, 3 steps) to 1.8 min (16 k-points, 10 steps) on 16 vCPUs (Intel Xeon), summing to 3.5 min.", "Our DFT code, r²SCAN+U+rVV10 single point with band energies, 3 runs (18 atoms, spin-polarised): from 16 s (18 k-points, bands at 13 k-points) to 56 s (75 k-points, bands at 40 k-points) on 16 vCPUs (Intel Xeon), summing to 2.0 min.", "Our DFT code, r²SCAN+U+rVV10+SOC single point with band energies (18 atoms, 18 k-points, bands at 13 k-points): 50 s on 16 vCPUs (Intel Xeon).", "Together these used 5.7 vCPU-hours."]}}